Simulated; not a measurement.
{"formula": "Al6C3N2", "space_group": "R-3m", "property": "thermal expansion", "method": {"name": "the quasi-harmonic approximation to first order (Grüneisen's relation), by finite displacements in r²SCAN", "program": "The DFT code for the forces and stresses, with our own scripts for the phonons and their sums", "known_error": "In our test of r²SCAN on 24 metals, mostly elements, the mean coefficient near 300 K was typically 10% from the measured one, and nine in ten were within 27%, while along an axis r²SCAN and PBEsol differed by up to 7 × 10⁻⁶/K in seven metals, and by 17 in a layered one."}, "notes": ["The phonons are frozen waves at 2 special wavevectors, in supercells of up to 44 atoms, with the crystal pulled and pushed by up to 0.8%.", "The modes and the stiffness are kept as at 0 K, so above 300 K a real crystal's coefficient usually rises further than these do.", "The full quasi-harmonic approximation, which lets the crystal soften as it swells and here, as a simplification, takes each frequency as a straight line in the strain, is no surer than the first order.", "The listed modes are at the volume of 0 K, and their Grüneisen parameters are for pressure from all sides. A single mode's is less sure than a group's, above all at a low frequency.", "In a metal the axes are much less sure than their mean.", "Left out are defects, melting and other changes of phase, and any anharmonicity beyond the modes' shift with strain.", "A mean coefficient is over the directions, and at one temperature unless a range is named. The bulk moduli are Reuss's bound. Those at 0 and 300 K are the static lattice's at those temperatures' volumes, so they have only the softening that comes from swelling. The modes are grouped by frequency, and their Grüneisen parameters are weighted by heat capacity. Those, the thermal pressures and any compliances are at the volume of 0 K with zero-point motion, and the mean coefficient is the thermal pressure over three times the modulus there.", "Wavevectors q are in the reciprocal axes of the conventional cell."], "caution": "Some of these results are doubtful; see the notes after them.", "structure": {"cell": {"a": 3.257, "c": 40.257}, "sites": [["Al", "6c", 0, 0, 0.0873], ["Al", "6c", 0, 0, 0.1893], ["Al", "6c", 0, 0, 0.3087], ["C", "3a", 0, 0, 0], ["C", "6c", 0, 0, 0.1349], ["N", "6c", 0, 0, 0.2636]], "relaxed_in": "r²SCAN", "starting_structure": "a measured one from the Crystallography Open Database"}, "values": {"mean_linear_expansion_at_300_K_1e-6_per_K": 4.7, "expansion_by_axis_at_300_K_1e-6_per_K": {"a": 4.2, "b": 4.2, "c": 5.7}, "thermal_pressure_by_axis_at_300_K_MPa_per_K": {"a": 2.2, "b": 2.2, "c": 2.8}, "compliances_at_0_K_per_TPa": {"S11 + S12": 2.27, "S13": -0.33, "S33": 2.56}, "mean_linear_expansion_by_temperature_1e-6_per_K": {"100 K": null, "200 K": 3.0, "300 K": 4.7, "400 K": 5.6, "500 K": 6.2, "700 K": 6.8, "1000 K": 7.1, "1300 K": 7.2}, "mean_linear_expansion_from_300_to_1000_K_1e-6_per_K": 6.5, "fully_quasi_harmonic_expansion_at_300_K_1e-6_per_K": 4.7, "mean_gruneisen_parameter_at_300_K": 1.0, "mean_frequency_by_third_of_the_modes_cm-1": {"lowest": 235, "middle": 449, "highest": 737}, "gruneisen_parameter_by_third_of_the_modes": {"lowest": 0.7, "middle": 1.4, "highest": 1.2}, "part_of_mean_expansion_by_third_of_the_modes_1e-6_per_K": {"lowest": 1.4, "middle": 2.2, "highest": 1.1}, "thermal_pressure_at_300_K_MPa_per_K": 2.4, "zero_point_swelling_percent_of_volume": 0.85, "volume_at_300_K_Å3_per_atom": 11.32, "density_at_300_K_g_per_cm3": 3.01, "static_bulk_modulus_GPa": 178, "bulk_modulus_at_0_K_GPa": 173, "bulk_modulus_at_300_K_GPa": 172, "heat_capacity_at_constant_pressure_at_300_K_J_per_K_mol_atoms": 16.5, "specific_heat_at_300_K_J_per_g_K": 0.803, "calculated_wavevectors": [{"at": "q = (0, 0, 3/4)", "percent_of_zone": 25.0, "modes_as_cm-1_and_gruneisen_parameter": [[36, 0.1], [36, 0.1], [71, 1.2], [103, 0.0], [103, 0.0], [165, 0.0], [165, 0.0], [197, -0.17], [197, -0.17], [201, 1.09], [285, 0.97], [285, 0.97], [291, 1.31], [291, 1.31], [313, 1.21], [386, 1.12], [451, 2.1], [451, 2.1], [454, 2.05], [454, 2.05], [454, 0.69], [490, 2.42], [490, 2.42], [548, 0.68], [625, 1.04], [743, 0.99], [783, 1.32], [783, 1.32], [794, 1.28], [794, 1.28], [811, 0.83], [840, 0.95], [846, 1.06]]}, {"at": "q = (0, 1/2, 1/4)", "percent_of_zone": 75.0, "modes_as_cm-1_and_gruneisen_parameter": [[193, -0.38], [232, 1.49], [241, 0.85], [260, 1.25], [264, 0.88], [267, 0.62], [288, 0.91], [288, 0.76], [301, 0.87], [309, 0.72], [363, 0.96], [369, 0.47], [395, 0.96], [424, 1.31], [431, 0.91], [442, 2.2], [452, 2.02], [461, 1.26], [500, 1.07], [528, 2.09], [540, 0.87], [565, 1.11], [586, 0.99], [589, 1.01], [677, 1.47], [710, 1.26], [735, 1.21], [764, 1.07], [769, 1.11], [795, 1.39], [801, 1.42], [830, 1.17], [830, 1.15]]}]}, "measured": ["Measured: density 3.076 g/cm³ (X-ray density, X-ray diffraction).", "Measured: density 3.04 g/cm³.", "Measured: volume 11.08 Å³/atom (diffraction)."], "ground_state": {"method": "r²SCAN", "program": "dft", "energy_above_hull_meV_per_atom": 101, "magnetic_order": "none"}, "notes_on_the_results": {"notes": ["As a check, a set that samples the zone more coarsely (one special wavevector, in a supercell of 22 atoms) gives a mean coefficient of 4.8 × 10⁻⁶/K and a mean Grüneisen parameter of 1.06, both at 300 K. Along an axis the two sets' coefficients differ by up to 0.4 × 10⁻⁶/K. Both sets were chosen by the learned potentials PET-OMAD and PET-MAD, which give 5.0 and 4.9 × 10⁻⁶/K for the mean coefficient at 300 K, on structures that the potentials relaxed and DFT didn't.", "At 100 K these wavevectors give a mean coefficient of 0.8 × 10⁻⁶/K, which may be far off and isn't counted as a result, since they stand poorly for the lowest modes.", "In the coarser set of wavevectors, the Grüneisen parameters of the groups of modes differ by up to 0.12, and their mean frequencies by up to 16%.", "Modes with a negative Grüneisen parameter cancel 2% of what the rest adds to the mean coefficient. In the coarser set that share is 1%.", "In DFT the crystal has no imaginary mode at the wavevectors that were calculated for these numbers, near the volume that zero-point motion gives it. The electrons are smeared by 0.25 eV, which can hide an instability that comes from states near the Fermi level. The crystal is stable throughout the zone in the learned potentials PET-OMAD, PET-MAD and PET-OMat, on structures that the potentials relaxed and DFT didn't.", "A separate calculation of its harmonic spectrum, by frozen waves, found no imaginary mode at its own wavevectors.", "The remaining notes are on the crystal's structure and ground state.", "The ground state's bands, in r²SCAN, touch or overlap only slightly, and that functional can close a real gap."]}, "run_times": {"this_property": ["The learned potential PET-OMAD, relaxation, and quasi-harmonic phonons in supercells (11-atom unit cell): 57 s on 4 vCPUs (AMD EPYC).", "The learned potential PET-MAD, relaxation, and quasi-harmonic phonons in supercells (11-atom unit cell): 89 s on 4 vCPUs (Intel Xeon).", "The learned potential PET-OMat, relaxation, and quasi-harmonic phonons in supercells (11-atom unit cell): 61 s on 4 vCPUs (Intel Xeon).", "r²SCAN single point, 20 runs (11 atoms, 675 k-points): 10 to 15 s each on 4 vCPUs (AMD EPYC), summing to 4.4 min.", "r²SCAN single point, 116 runs: from 7 s (22 atoms, 100 k-points) to 58 s (44 atoms, 100 k-points, 561 eV cutoff) on 16 vCPUs (AMD EPYC), summing to 39 min.", "Together these used 11 vCPU-hours."]}}